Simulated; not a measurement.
{"formula": "MgWO4", "space_group": "P2/c", "property": "the optical frequencies, with the atoms that move in each", "method": {"name": "lattice dynamics at Γ, starting from the crystal as relaxed in BEEF-vdW", "program": "VASP 6.6.1", "run_in": "BEEF-vdW", "as_run": ["VASP calculated the vibrations at Γ from displacements in BEEF-vdW, for the relaxed crystal."], "in_general": "The harmonic frequencies at the zone centre of the primitive cell are calculated in the ground state's own method and magnetic order, for a metal or an insulator. They leave out the longitudinal shift, anharmonicity and the rest of the zone, so they can't show that a crystal is stable. Against 15 or more crystals' measurements, r²SCAN's and HSE06's highest frequency was typically 2 or 3% off, more if soft. Our DFT code gives the force constants, or VASP the forces on displaced atoms, from which our own scripts take them. The scripts impose the crystal's symmetry and the acoustic sum rule, and find the modes."}, "notes": ["VASP calculated the vibrations at Γ from displacements in BEEF-vdW, for the relaxed crystal."], "values": {"lowest_optical_vibration_at_Γ_in_cm⁻¹": 88, "highest_vibration_at_Γ_without_the_longitudinal_shift_in_cm⁻¹": 884}, "structure": {"cell": {"a": 4.747, "b": 5.78, "c": 4.985, "beta": 90.56}, "sites": [["Mg", "2e", 0, 0.173, 0.25], ["W", "2f", 0.5, 0.682, 0.25], ["O", "4g", 0.2442, 0.125, 0.6006], ["O", "4g", 0.2852, 0.392, 0.0619]], "relaxed_in": "BEEF-vdW", "starting_structure": "a measured one from the Crystallography Open Database"}, "notes_on_the_results": {"notes": ["Optical vibrations at Γ in cm⁻¹, each with the element that has the largest share of its kinetic energy: 88 (89% W), 145 (81% W), 176 (54% W), 185 (70% O), 211 (62% O), 236 (81% O), 248 (86% Mg), 255 (83% Mg), 264 (69% Mg), 271 (65% O), 283 (52% Mg), 288 (82% O), 308 (90% O), 324 (97% O), 332 (67% Mg), 334 (85% O), 345 (97% O), 346 (60% Mg), 374 (74% O), 411 (97% O), 427 (99% O), 441 (94% O), 483 (96% O), 487 (97% O), 521 (99% O), 545 (89% O), 646 (97% O), 654 (96% O), 687 (97% O), 755 (89% O), 781 (91% O), 837 (99% O), 884 (96% O). In a polar crystal these are the transverse frequencies.", "Each element's frequency in cm⁻¹, if one of its atoms moved in every primitive cell, all in step, with the other atoms held, as a root mean square over sites and directions: Mg 283, W 248 and O 506. The root mean square of all the frequencies at Γ, with the three acoustic ones as zero, is 441 cm⁻¹."]}, "run_times": {"this_calculation": ["VASP, BEEF-vdW forces in one displaced cell for Γ phonons, 20 runs (12 atoms, 72 k-points): 90 s to 5.0 min each on 16 vCPUs, summing to 53 min."]}}